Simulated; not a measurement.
{"formula": "Cu4P3Se4", "space_group": "P-1", "property": "electronic permittivity and Born charges", "method": {"name": "HSE06 perturbation theory, with the ions held, on the structure from r²SCAN", "program": "dft", "known_error": "In our tests of HSE06 on 19 crystals without moments, the electronic permittivity was typically 2% from the measured one, and at worst 35% too low."}, "notes": ["The indices and the reflectance, at normal incidence, hold well below the gap and above the vibrations, and the polarisability is by Clausius and Mossotti's relation. A single permittivity is a mean over directions, and the single index and the reflectance follow from the mean electronic permittivity. The principal indices are listed lowest first, and the birefringence is their spread.", "Tensors have x along a and y in the plane of a and b, and a Born tensor is that of the atom at its site's listed position, with a row for each direction of the field. An element's sites are numbered in the structure's order.", "The structure's stability wasn't tested in HSE06.", "The remaining notes are on the crystal's structure and ground state.", "r²SCAN puts Cu's and Ag's filled d levels too high, so such a compound's gap is typically 0.6 to 1.1 eV too narrow, and can close."], "caution": "Some of these results are doubtful; see the notes after them.", "values": {"electronic_permittivity": 8.2, "refractive_index": 2.86, "principal_refractive_indices": [2.747, 2.765, 3.067], "birefringence": 0.32, "reflectance_below_the_gap": 0.233, "electronic_polarisability_Å3_per_formula_unit": 37.2, "electronic_permittivity_tensor": [[8.25, 0.27, -0.81], [0.27, 7.65, -0.3], [-0.81, -0.3, 8.69]], "born_charges_e": [{"site": "Cu1", "mean": 0.73, "tensor": [[0.84, -0.35, -0.05], [-0.33, 0.65, 0.7], [-0.02, 0.31, 0.71]]}, {"site": "Cu2", "mean": 0.64, "tensor": [[0.68, 0.12, 0.23], [0.27, 1.12, -0.16], [0.37, 0.08, 0.1]]}, {"site": "Cu3", "mean": 0.62, "tensor": [[0.91, 0.22, -0.57], [0.17, 0.3, 0.24], [-0.43, 0.24, 0.65]]}, {"site": "Cu4", "mean": 0.65, "tensor": [[0.77, 0.14, -0.24], [0.18, 0.57, -0.05], [-0.08, 0.12, 0.61]]}, {"site": "P1", "mean": 1.12, "tensor": [[0.87, 0.22, -0.31], [0.02, 0.49, -0.1], [-0.87, -0.47, 2.01]]}, {"site": "P2", "mean": 0.47, "tensor": [[0.11, 0.29, -0.06], [0.17, 0.27, -0.29], [-0.11, -0.07, 1.04]]}, {"site": "P3", "mean": 0.65, "tensor": [[0.68, -0.31, -0.14], [-0.12, 0.56, -0.56], [-0.06, -0.52, 0.71]]}, {"site": "Se1", "mean": -1.28, "tensor": [[-1.01, -0.05, 0.28], [-0.16, -1.28, -0.19], [0.53, -0.29, -1.55]]}, {"site": "Se2", "mean": -1.09, "tensor": [[-1.32, -0.01, 0.09], [-0.23, -0.65, 0.16], [0.13, 0.14, -1.3]]}, {"site": "Se3", "mean": -1.15, "tensor": [[-1.01, -0.44, 0.32], [-0.17, -0.84, 0.15], [0.4, 0.47, -1.6]]}, {"site": "Se4", "mean": -1.36, "tensor": [[-1.51, 0.16, 0.44], [0.2, -1.2, 0.11], [0.14, -0.01, -1.39]]}]}, "structure": {"cell": {"a": 6.439, "b": 7.077, "c": 10.609, "alpha": 73.28, "beta": 75.19, "gamma": 77.37}, "sites": [["Cu", "2i", 0.1144, 0.0857, 0.0931], ["Cu", "2i", 0.1472, 0.5102, 0.2572], ["Cu", "2i", 0.295, 0.7882, 0.6907], ["Cu", "2i", 0.3739, 0.1213, 0.2552], ["P", "2i", 0.096, 0.0255, 0.5678], ["P", "2i", 0.1527, 0.3932, 0.9779], ["P", "2i", 0.3328, 0.5604, 0.0466], ["Se", "2i", 0.1943, 0.8424, 0.2917], ["Se", "2i", 0.2315, 0.4522, 0.7527], ["Se", "2i", 0.2904, 0.275, 0.4373], ["Se", "2i", 0.2925, 0.878, 0.9089]], "relaxed_in": "r²SCAN", "starting_structure": "a calculated one from the Materials Cloud three-dimensional crystals database, as copied in the data set Massive Atomic Diversity"}, "ground_state": {"method": "r²SCAN", "program": "dft", "energy_above_hull_meV_per_atom": 7, "magnetic_order": "none"}, "notes_on_the_results": {"notes": ["Where the gap without exact exchange is narrow or closed, as it is here, HSE06's electronic permittivity can be far off."]}, "run_times": {"this_property": ["HSE06 single point (22 atoms, 18 k-points): 56 s on 16 vCPUs (Intel Xeon).", "HSE06 DFPT permittivity and Born charges with their ground state (22 atoms, 18 k-points, further k-points of its own for the field's response): 9.6 min on 32 vCPUs (AMD EPYC).", "Together these used 5.3 vCPU-hours."]}}